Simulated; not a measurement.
{"formula": "MgAu2Al3", "space_group": "Pmc2_1", "property": "orbital make-up of the electronic states", "method": {"name": "r²SCAN, with Löwdin's projections of the states", "program": "our DFT code", "known_error": "In our tests on 61 crystals, our DFT code and VASP agreed within 0.05 eV on a centre and 1 point on a share nine times in ten, but another choice of orbitals often changes a share by 10 to 60% of itself, and typically moves a centre by 0.1 eV, or by 0.3 for an early metal's d and 0.7 for a metal's p."}, "notes": ["Our DFT code projects the states on free atoms' orbitals, made orthogonal by Löwdin's method, and our own script averages over energy, so counts and shares are approximate.", "A shell's centre is the mean energy of the middle 80% of its filled states, over all its element's atoms, and its marks are the means around their 10% and 90% points. Its count includes its share of the bonds, so a formally empty shell has one too.", "Energies are from the Fermi level, and states are counted down to −12 eV, or −17 for Al 3p. A shell may have gaps between its marks, so its centre is a mean and needn't be a level. Weight in a distant band can pull a mark far out, and the centre too.", "Densities of states are of both spins, and are converged to about 5%, except beside narrow peaks and in dips. Those at the Fermi level are averaged over about 0.1 eV, so beside a steep edge they take in its tail.", "The rest of the states lies in shells that aren't named, such as most elements' outer s, or in no orbital, as between the atoms. Most metals' empty p shells aren't projected on, so their neighbours' counts and shares take in part of that weight.", "These states are calculated without spin–orbit coupling, which would split Au 5d."], "values": {"filled_shells": {"Au 5d": {"electrons_per_atom": 9.6, "centre_eV": -6.06, "lower_mark_eV": -7.0, "upper_mark_eV": -4.7}, "Al 3p": {"electrons_per_atom": 2.4, "centre_eV": -4.07, "lower_mark_eV": -8.3, "upper_mark_eV": -0.7}}, "states_at_the_fermi_level_per_eV_per_atom": 0.25, "mean_states_per_eV_per_atom_in_ranges_from_the_fermi_level": {"−1.5 to 0 eV": 0.32, "−0.3 to 0 eV": 0.28, "0 to 0.3 eV": 0.25, "0 to 1.5 eV": 0.28}, "shares_at_the_fermi_level_percent": {"Al 3p": 55, "Au 5d": 9, "the rest": 36}, "states_at_the_fermi_level_per_eV_per_atom_of_its_element": {"Au 5d": 0.064, "Al 3p": 0.27}}, "structure": {"cell": {"a": 3.997, "b": 8.041, "c": 6.483}, "sites": [["Mg", "2a", 0, 0.085, 0], ["Au", "2a", 0, 0.403, 0.2247], ["Au", "2b", 0.5, 0.1079, 0.6977], ["Al", "2a", 0, 0.2974, 0.6043], ["Al", "2b", 0.5, 0.2043, 0.3066], ["Al", "2b", 0.5, 0.4051, 0.9125]], "relaxed_in": "r²SCAN", "starting_structure": "a calculated one from the Alexandria database"}, "ground_state": {"method": "r²SCAN", "program": "our DFT code", "energy_above_hull_meV_per_atom": 96, "magnetic_order": "none"}, "notes_on_the_results": {"notes": ["Within 1.5 eV of the Fermi level the density of states, per eV and atom and averaged over about 0.1 eV, is highest (0.34) at the lower end of that range. Within 1.5 eV of the Fermi level it is lowest (0.23) at +0.45 eV."]}, "run_times": {"this_property": ["Our DFT code, r²SCAN single point with density of states (12 atoms, 270 k-points, 1,360-point k-mesh for the density of states): 40 s on 16 vCPUs (AMD EPYC)."]}}